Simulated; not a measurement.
{"formula": "Sc2HfRu3", "space_group": "P4/mmm", "property": "relaxed structure and formation energy", "method": {"name": "r²SCAN", "program": "dft", "known_error": "On alloys and other crystals with few anions or none in our tests, it missed measured formation enthalpies by 0.05 eV per atom and volumes by 1.5% on average. Its competing phases and elements may have used any of our builds. Put on one zero, their energies agreed within 0.13 meV per atom in nine of ten, but about one magnetic run in fifty ended in another state."}, "notes": ["A learned potential took the relaxation's first steps, and DFT finished it. No distortion of lower symmetry was looked for, except any that an order of spins or orbitals brings, so the crystal may be unstable against one.", "The values with spin–orbit coupling rest on a further run, with no atom moved. All the others leave it out.", "The hull is built from a list of measured and predicted phases of these elements, in the same method. Most of those were relaxed by a learned potential and then loosely by DFT, which in a few left the potential's cell as it was.", "In our tests the cohesive energies of 22 transition metals missed by 0.4 eV per atom on average, and a compound carries its elements' errors in proportion.", "The states at the Fermi level are averaged over about 0.1 eV.", "A label such as Ru1 counts that element's sites, in the structure's order.", "The formation energy is relative to hcp Sc (ferromagnetic in r²SCAN, unlike the real metal; the moments lower that metal by about 40 meV per Sc atom), hcp Hf and hcp Ru."], "structure": {"cell": {"a": 3.205, "c": 9.618}, "sites": [["Sc", "2g", 0, 0, 0.3358], ["Hf", "1a", 0, 0, 0], ["Ru", "1d", 0.5, 0.5, 0.5], ["Ru", "2h", 0.5, 0.5, 0.1637]], "relaxed_in": "r²SCAN", "before_relaxation": {"source": "a calculated one from the Alexandria database", "space_group": "P4/mmm", "cell": {"a": 3.224, "c": 9.646}, "sites": [["Sc", "2g", 0, 0, 0.3364], ["Hf", "1a", 0, 0, 0], ["Ru", "1d", 0.5, 0.5, 0.5], ["Ru", "2h", 0.5, 0.5, 0.1632]]}}, "values": {"formation_energy_eV_per_atom": -0.694, "energy_above_hull_meV_per_atom": 4, "cohesive_energy_eV_per_atom": 6.25, "band_gap_eV": 0.0, "states_at_fermi_level_per_eV_per_atom": 0.53, "unenhanced_sommerfeld_coefficient_mJ_per_K2_per_mol_of_atoms": 1.25, "density_g_per_cm3": 9.61, "volume_Å3_per_atom": 16.47, "magnetic_order": "none", "formation_energy_with_spin_orbit_eV_per_atom": -0.696, "band_gap_with_spin_orbit_eV": 0.0, "states_at_fermi_level_with_spin_orbit_per_eV_per_atom": 0.54, "dimensions_of_bonding": 3, "is_polar": false, "nearest_neighbours_Å": {"Hf–Ru": 2.76, "Sc–Ru": 2.76}, "neighbours": {"Sc": "8 Ru (4 at 2.76 and 4 at 2.81 Å), 5 Sc (1 at 3.16 and 4 at 3.21 Å) and 1 Hf at 3.23 Å", "Hf": "8 Ru at 2.76 Å, 4 Hf at 3.21 Å and 2 Sc at 3.23 Å", "Ru1": "8 Sc at 2.76 Å and 6 Ru (4 at 3.21 and 2 at 3.23 Å)", "Ru2": "4 Hf at 2.76 Å, 4 Sc at 2.81 Å and 6 Ru (1 at 3.15, 4 at 3.21 and 1 at 3.23 Å)"}, "lowest_mixture_of_other_formulas": [{"formula": "Sc3HfRu4", "space_group": "R-3m", "share_of_atoms": 0.667, "formation_energy_eV_per_atom": -0.666, "structure_is_from": "Alexandria"}, {"formula": "ScHfRu2", "space_group": "Fm-3m", "share_of_atoms": 0.333, "formation_energy_eV_per_atom": -0.764, "structure_is_from": "the Materials Project"}], "energy_above_that_mixture_meV_per_atom": 4}, "notes_on_the_results": {"notes": ["Another structure of this formula, one from Alexandria in space group P-3m1, lies 3 meV per atom below the crystal, which counts as a tie, and has nearly the same volume.", "No lower state came from starting with parallel spins."]}, "run_times": {"relaxation_and_ground_state": ["The learned potential PET-MAD, first guess at the structure, which DFT may not use (6 atoms): 16 s on 4 vCPUs (AMD EPYC).", "r²SCAN single point, 5 runs (6 atoms): from 6 s (324 k-points, light settings) to 13 s (324 k-points, spin-polarised, light settings) on 4 vCPUs (AMD EPYC), summing to 45 s.", "r²SCAN relaxation (6 atoms, 384 k-points, 5 steps): 12 s on 4 vCPUs (AMD EPYC).", "r²SCAN relaxation (6 atoms, 864 k-points, 4 steps): 8 s on 16 vCPUs (AMD EPYC).", "r²SCAN single point with band energies (6 atoms, 432 k-points, bands at 211 k-points): 19 s on 4 vCPUs (AMD EPYC).", "r²SCAN single point with density of states (6 atoms, 243 k-points, 1,944-point k-mesh for the density of states): 14 s on 4 vCPUs (AMD EPYC).", "r²SCAN+SOC single point with density of states (6 atoms, 243 k-points, 1,944-point k-mesh for the density of states): 14 s on 16 vCPUs (AMD EPYC).", "Together these used 13 vCPU-minutes."]}}